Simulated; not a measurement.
{"formula": "Tl4SrMn3F12", "space_group": "Im-3m", "property": "surface energy and band edges", "of": {"face": "(1 0 0)", "termination": "half a plane of Tl4F2, with F at 0.14 Å beneath it as cut"}, "method": {"name": "r²SCAN+U (U = 1.7 eV on Mn) on a slab", "program": "dft", "known_error": "Magnets with a gap are untested, and on ten faces of other crystals ionisation energies were on average 0.8 eV too low in r²SCAN and 0.4 eV off in HSE06, and up to 1.7 and 1.1 too low. No slab in those tests had a U."}, "notes": ["The slab was started in the crystal's magnetic order, and no other was tried at the face.", "The moments are sizes, for each element's outermost atoms, however deep those lie. Each is within a sphere whose radius is about 0.4 of its atom's shortest bond, so a change in that bond at the face changes the value by that alone.", "The cut leaves half of one plane on each side, and a face that ends in a whole plane can have very different values.", "The cut breaks 31.6 Tl–F (3.08 to 3.09 Å), 2.6 Mn–F (2.18 Å) and 2.6 Sr–F (2.32 Å) bonds per nm², for the two new faces together.", "With a U, the d or f electrons at a face may have several states, and no other was sought.", "The slab is bare and stoichiometric. A learned potential (PET-OMat) chose its cut and starting positions, from which r²SCAN+U relaxed it, with its middle held. A reconstruction may have been missed.", "The remaining notes are on the crystal's structure and ground state.", "In our tests on five chlorides and bromides, the gap in r²SCAN with a U was up to 1.5 eV too narrow. We have tested no fluoride, whose gap may be several eV too narrow.", "With spin–orbit coupling a gap in r²SCAN+U is usually too narrow, so it needn't be nearer the real one than the gap without.", "r²SCAN+U can choose the wrong magnetic order, or give one to a crystal that really has none."], "caution": "The crystal's structure or ground state is in some doubt; see the notes after the results.", "structure": {"cell": {"a": 8.719}, "sites": [["Tl", "8c", 0.25, 0.25, 0.25], ["Sr", "2a", 0, 0, 0], ["Mn", "6b", 0, 0.5, 0.5], ["F", "12d", 0.25, 0, 0.5], ["F", "12e", 0.2666, 0, 0]], "relaxed_in": "r²SCAN+U (U = 1.7 eV on Mn)", "starting_structure": "a calculated one from the Alexandria database", "slab": {"atoms": 120, "thickness_A": 26.2, "surface_cell": {"a": 8.72, "b": 8.72, "gamma": 90.0}}}, "values": {"surface_energy_J_per_m2": 0.35, "ionisation_energy_eV": 4.63, "electron_affinity_eV": 2.02, "gap_at_face_eV": 2.61, "tensile_surface_stress_averaged_over_directions_N_per_m": 0.5, "outer_atoms_move_out_from_slab_middle_A": {"Tl": -0.11, "F": -0.24}, "moment_within_spheres_of_topmost_atoms_μB": {"Mn": 4.16}, "their_moment_within_spheres_in_the_crystal_μB": {"Mn": 4.17}}, "ground_state": {"method": "r²SCAN+U", "program": "dft", "energy_above_hull_meV_per_atom": 44, "magnetic_order": "antiferromagnetic"}, "notes_on_the_results": {"notes": ["A calculation of the band edges in HSE06 failed.", "The values leave out spin–orbit coupling, which takes the crystal's gap from 2.61 to 2.39 eV, and can move both band edges.", "Another cut of this face gives 0.31 J/m², as the mean of its two sides.", "The remaining notes are on the crystal's structure and ground state.", "The ground state's band edges weren't searched for again with spin–orbit coupling, so its gap with that may be too wide."]}, "run_times": {"this_property": ["The learned potential PET-OMat, first guess at the structure, which DFT may not use (40 atoms): 11 s on 4 vCPUs (AMD EPYC).", "The learned potential PET-OMat, screening and relaxations of candidate slabs, 5 runs: from 9 s (at most 96 atoms) to 6.5 min (at most 200 atoms, 6 faces) on 16 vCPUs, summing to 17 min.", "r²SCAN+U single point, 7 runs (spin-polarised, cell with vacuum): from 2.1 min (80 atoms, 4 k-points) to 8.2 min (80 atoms, 9 k-points) on 16 vCPUs, summing to 33 min.", "r²SCAN+U single point, 3 runs (40 atoms, spin-polarised): from 48 s (3×3×3 k-mesh) to 2.2 min (27 k-points) on 4 vCPUs, summing to 4.3 min.", "r²SCAN+U single point, 10 runs (spin-polarised, cell with vacuum): from 5.5 min (120 atoms, 6 k-points) to 94 min (240 atoms, 3 k-points) on 32 vCPUs, summing to 4.5 h.", "r²SCAN+U relaxation in a fixed cell, 3 runs (80 atoms, 4 k-points, spin-polarised, cell with vacuum): from 17 min (6 steps) to 32 min (11 steps) on 16 vCPUs, summing to 76 min.", "r²SCAN+U relaxation in a fixed cell, 5 runs (spin-polarised, cell with vacuum): from 8.8 min (120 atoms, 4 k-points, 5 steps) to 2.6 h (240 atoms, 2 k-points, 14 steps) on 32 vCPUs, summing to 5.0 h.", "r²SCAN+U single point with band energies, 3 runs (120 atoms, spin-polarised, cell with vacuum): from 18 min to 23 min (both of those: 9 k-points, bands at 20 k-points) on 32 vCPUs (AMD EPYC), summing to 59 min.", "r²SCAN+U single point with band energies (40 atoms, 3×3×3 k-mesh, bands at 1 k-point, spin-polarised): 24 s on 16 vCPUs (AMD EPYC).", "HSE06 single point (40 atoms, 2×2×2 k-mesh, spin-polarised): 6.1 min on 16 vCPUs (AMD EPYC).", "HSE06 single point, 2 runs (80 atoms, spin-polarised, cell with vacuum): 32 min (2 k-points) and 44 min (4 k-points) on 32 vCPUs.", "HSE06 single point, unfinished (80 atoms, 4 k-points, spin-polarised, cell with vacuum): 14 h on 32 vCPUs (AMD EPYC).", "r²SCAN+U single point, out of memory, 2 runs (240 atoms, 14 k-points, spin-polarised, cell with vacuum): 23 to 48 s each on 32 vCPUs.", "r²SCAN+U single point with band energies, out of memory (240 atoms, 3 k-points, bands at 10 k-points, spin-polarised, cell with vacuum): 27 min on 32 vCPUs (Intel Xeon).", "HSE06 single point, out of memory (160 atoms, 2 k-points, spin-polarised, cell with vacuum): 36 s on 16 vCPUs (AMD EPYC).", "Together these used 884 vCPU-hours.", "These runs were for 6 cuts of its faces together."]}}